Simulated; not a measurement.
{"formula": "RhRuNbO6", "space_group": "P-31c", "property": "Mössbauer parameters", "of": {"nucleus": "99Ru"}, "method": {"name": "r²SCAN", "program": "dft", "known_error": "In our tests its isomer shifts missed 11 measured ones by 0.06 mm/s on average, of a range of 1.9."}, "notes": ["The parameters are for atoms at rest. Velocities are for the γ ray of 89.4 keV. The coupling is eQVzz, for the excited level's tabulated quadrupole moment Q of +231 mb (Stone, IAEA, INDC(NDS)-0833, 2021).", "The hyperfine field rests on the calculated magnetic order, leaves out its orbital and dipolar parts, which can be as large, and isn't given as a value. In our tests on two oxides, with parallel spins, it was 0.9 and 2.9 times the measured one.", "The isomer shift is against Ru metal, from the density at the nucleus by a straight line that is fitted to the measured shifts of 11 sites. Four of those are complex ions, which we calculated in salts of our own choice. We haven't compared this nucleus's calculated couplings with measured ones.", "The gradients are those of the magnetic state, whose order, uneven filling of the orbitals or slight distortion can give a site a gradient or an asymmetry that the structure's symmetry forbids.", "The gradient at Ru depends on how its open d shell is filled, which spin–orbit coupling, left out here, can change. In our tests on four salts of Fe with nearly degenerate d orbitals, the splittings were mostly 1.6 to 3 times too large.", "The remaining notes are on the crystal's structure and ground state.", "Without a U, r²SCAN can turn an insulating oxide or halide with moments into a metal.", "r²SCAN can give a metal moments that are too large, or that the real one lacks, and can choose the wrong order."], "caution": "The crystal's structure or ground state is in some doubt; see the notes after the results.", "structure": {"cell": {"a": 4.965, "c": 9.029}, "sites": [["Rh", "2c", "1/3", "2/3", 0.25], ["Ru", "2b", 0, 0, 0], ["Nb", "2d", "2/3", "1/3", 0.25], ["O", "12i", 0.0095, 0.3307, 0.625]], "relaxed_in": "r²SCAN", "starting_structure": "a calculated one from the Alexandria database"}, "values": {"sites": {"Ru": {"isomer_shift_mm_per_s": -0.27, "quadrupole_coupling_mm_per_s": 0.52, "Vzz_1e21_V_per_m2": 6.7, "asymmetry": 0, "Vzz_axis": "along c", "contact_hyperfine_field_T": null}}}, "ground_state": {"method": "r²SCAN", "program": "dft", "energy_above_hull_meV_per_atom": 66, "magnetic_order": "ferromagnetic"}, "notes_on_the_results": {"notes": ["At Ru the calculation gives a contact hyperfine field of −31.4 T, counted as positive along the crystal's net spin moment.", "By Löwdin's projections, Ru's d orbitals hold 6.15 electrons, and dxy + dx²−y² − (dxz + dyz)/2 − dz² is +0.21, with z along the axis of Vzz. These counts move charge from anions to cations, so they compare only between sites with like neighbours, and to about 0.03 electron. A positive imbalance makes Vzz more positive, but uneven p orbitals, which aren't counted, often outweigh it.", "The remaining notes are on the crystal's structure and ground state.", "The Ru ions lie on a symmetry axis and, by a rough count from the net moment, may have their d level partly filled. Uniform strains that split it led to no clearly lower state, but no run started from a Jahn–Teller distortion that alternates from ion to ion. So r²SCAN could have missed a gap that needs such a distortion, or an order of the orbitals or charges.", "The ground state leaves out spin–orbit coupling, which is strong on Ru, and can change or remove the moments, and with them the order and any gap."]}, "run_times": {"this_property": ["r²SCAN single point with electric field gradients, 2 runs (18 atoms, spin-polarised): 19 s (600 k-points) and 35 s (1,183 k-points) on 16 vCPUs (AMD EPYC).", "r²SCAN single point (18 atoms, 768 k-points, spin-polarised): 35 s on 16 vCPUs (AMD EPYC).", "Together these used 24 vCPU-minutes."]}}